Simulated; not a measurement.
{"formula": "Ta3V3Ir2", "space_group": "Pmm2", "property": "electric field gradients and quadrupole couplings", "method": {"name": "r²SCAN", "program": "dft", "known_error": "These runs use's own PAW data, which differ from the ground state's."}, "notes": ["The gradients are for atoms at rest. Vzz is the tensor's principal value of largest size. A coupling is the size of eQVzz/h, for the isotope's tabulated quadrupole moment Q (Stone, IAEA, INDC(NDS)-0833, 2021). A site's number counts its element's sites in the structure's order.", "Spin–orbit coupling is left out, which can move the gradients at and beside Ta and Ir. In our tests it moved some heavy elements' by next to nothing, and Bi's in Bi₂Se₃ by over half."], "values": {"sites": {"Ta1": {"Vzz_1e21_V_per_m2": 18.7, "asymmetry": 0.8, "isotope": "181Ta", "quadrupole_coupling_size_MHz": 1430, "highest_NQR_line_MHz": 286}, "Ta2": {"Vzz_1e21_V_per_m2": 20.0, "asymmetry": 0.23, "isotope": "181Ta", "quadrupole_coupling_size_MHz": 1535, "highest_NQR_line_MHz": 327}, "V1": {"Vzz_1e21_V_per_m2": 1.79, "asymmetry": 0.33, "isotope": "51V", "quadrupole_coupling_size_MHz": 2.25, "highest_NQR_line_MHz": 0.476}, "V2": {"Vzz_1e21_V_per_m2": 1.47, "asymmetry": 0.44, "isotope": "51V", "quadrupole_coupling_size_MHz": 1.85, "highest_NQR_line_MHz": 0.388}, "Ir1": {"Vzz_1e21_V_per_m2": -5.84, "asymmetry": 0.62, "Vzz_axis": "along a", "isotope": "191Ir", "quadrupole_coupling_size_MHz": 115, "highest_NQR_line_MHz": 61.2}, "Ir2": {"Vzz_1e21_V_per_m2": -8.12, "asymmetry": 0.64, "Vzz_axis": "along c", "isotope": "191Ir", "quadrupole_coupling_size_MHz": 160, "highest_NQR_line_MHz": 85.4}}}, "structure": {"cell": {"a": 4.919, "b": 5.045, "c": 4.947}, "sites": [["Ta", "1a", 0, 0, 0], ["Ta", "2h", 0.5, 0.2506, 0.2599], ["V", "1a", 0, 0, 0.5022], ["V", "2f", 0.2493, 0.5, 0.7541], ["Ir", "1b", 0, 0.5, 0.258], ["Ir", "1c", 0.5, 0, 0.7545]], "relaxed_in": "r²SCAN", "starting_structure": "a calculated one from the Open Quantum Materials Database"}, "ground_state": {"method": "r²SCAN", "program": "dft", "energy_above_hull_meV_per_atom": 68, "magnetic_order": "none"}, "notes_on_the_results": {"notes": ["By Löwdin's projections in the DFT code, Ir1's d orbitals hold 7.83 electrons, and dxy + dx²−y² − (dxz + dyz)/2 − dz² is +0.01, with z along the axis of Vzz; Ir2's d orbitals hold 7.83 electrons, and dxy + dx²−y² − (dxz + dyz)/2 − dz² is −0.01, with z along the axis of Vzz. These counts move charge from anions to cations, so they compare only between sites with like neighbours, and to about 0.03 electron. A positive imbalance makes Vzz more positive, but uneven p orbitals, which aren't counted, often outweigh it.", "The gradient at Ir1 and Ir2 is less sure than the known error says.", "At Ta1, Ta2, V1 and V2, a coarser mesh of k-points may change the gradient by up to a quarter, or by 0.04 × 10²¹ V/m² where it is small."]}, "run_times": {"this_property": ["r²SCAN single point with electric field gradients (8 atoms, 3,168 k-points): 6.9 min on 4 vCPUs (Intel Xeon).", "r²SCAN single point with electric field gradients on a coarser k-mesh as a check (8 atoms, 1,458 k-points): 3.3 min on 4 vCPUs (Intel Xeon).", "r²SCAN single point (8 atoms, 686 k-points): 76 s on 4 vCPUs (Intel Xeon).", "Together these used 46 vCPU-minutes."]}}